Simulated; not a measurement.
{"material": "amorphous ZrO₂", "defect": "Gd in place of Zr", "method": "These results are calculated by density functional theory, in the hybrid HSE06 unless a key names another functional. The film is modelled by 6 periodic cells, with no surface, which were chosen from 12 for a low energy and a wide gap. First the learned potential PET-MAD-S 1.6 quenched them from the melt at about 70 K/ps, with springs to keep hot anions from pairing. r²SCAN then aged each by keeping whichever of over 100 local disturbances lowered it, and r²SCAN+rVV10 relaxed it to zero stress. Plain r²SCAN then relaxed its atoms once more. Each site is a random Zr atom of a cell. The film only relaxes about the defect, and isn't melted or annealed with it, so an impurity that was there during growth may be bonded otherwise. Our plane-wave PAW DFT code relaxed each charge at fixed volume and spin, first in r²SCAN (500 eV) from distorted starts and from the neighbouring charges' structures, and then in HSE06 (450 eV) from the best of those, at Γ. Spin–orbit coupling and zero-point motion are left out. Charged cells have Kumagai and Oba's correction, and vertical levels that of Gake et al., both in our own code, with the film's dielectric constants from perturbation theory in r²SCAN, at Γ in one to three of its cells.", "known_error": "In our tests, mostly on vacancies, H and main-group guests in oxides and nitrides, a site's thermodynamic level in HSE06 moved by 0.05 eV in VASP at the same structures (root mean square), by 0.2 in a cell four times as large, and by 0.2 with 60% more starts, which moved a mean of six sites by 0.1. Most hardly moved, and a few by 1 eV or more. Those starts moved HSE06's vertical levels by 0.4 eV, and formation energies in both HSE06 and r²SCAN by 0.2, apart from two sites in Si₃N₄. Where we compared them, HSE06's gaps of such cells lay from about 1.5 eV under measured ones (SiO₂ and AlN) to about 1 over (Nb₂O₅), so whether a level near an edge is in a real film's gap isn't settled.", "check_against_measurements": "In HSE06, eleven vertical levels in amorphous oxides were 0.9 eV from measured absorption, photoemission and detrapping energies (root mean square), which misses our bar of 0.6, though an absorption also has the attraction that these leave out. The error in a change was 1.2 eV, against 2.1 for predicting none. HSE06's thermodynamic levels in two silicate glasses failed against redox potentials in melts: under 80% of pairs were in order, and changes were worse than predicting none. A melt compensates each charge and these cells don't, and the errors follow the defect's charge, by about 1 eV for each unit.", "warnings": ["Where a relaxed state has an unpaired hole on the film's anions, its spin was only tried parallel to the 4f shell's."], "definitions": "A level is the Fermi level at which two relaxed charges are equal in energy, whatever barrier lies between them. A vertical level keeps the atoms of its first charge, and has no attraction between electron and hole. Each method's edges are its own highest filled and lowest empty levels of the same cell with nothing added. They can be tail states, and they and the film's own traps can lie on the miscoordinated atoms that a fast quench leaves. U is the level at which a charge gains an electron less that at which it loses one. It is given only at sites where every carrier is on or beside the defect, and the spin on the Gd changes in both steps with no bond between anions made or broken, so its mean needn't be the difference of the mean levels. A carrier counts as spread if under about half of it lies in a sphere of 15 atoms' volume. So small a cell can't hold a shallow, hydrogen-like state. A state with no unpaired electron is spin-restricted. Each method has its own state of each charge, which is the lowest that it found, except that one with a spread carrier has to be 0.7 eV lower to count, and one with a carrier trapped elsewhere 0.5 eV. Charges that weren't tried can be lower, as the film itself can trap further carriers. A bond is any contact within 0.45 Å of the covalent radii's sum that no third atom bridges at over 80°. Formation energies have the Fermi level at the method's own valence edge, and exchange atoms with hcp Gd and ω-Zr. They leave out what the glass itself gained, where undoing the defect shows a gain. If the Gd held all the change, its formal valence would be the charge plus 4. An atom's spin or share is that in its Voronoi cell.", "charges_tried": ["0", "−1"], "site": "1 of 6", "place_angstrom": [0.27, 10.77, 0.55], "bonds_of_the_Zr_that_was_there_in_r2scan": "O at 2.03, O at 2.06, O at 2.07, O at 2.10, O at 2.13, O at 2.23 Å", "the_host_cells_atoms_by_number_of_bonds_in_r2scan": {"O": {"2": 1, "3": 48, "4": 23}, "Zr": {"5": 1, "6": 12, "7": 23}}, "structure_before_relaxing_made_from_the_r2scan_host": {"lattice_angstrom": [[10.781, -0.243, 0.271], [-0.239, 11.402, 0.036], [0.272, 0.034, 10.858]], "positions_angstrom": {"O1": [11.08, 0.84, 10.55], "O2": [0.97, 1.37, 7.25], "O3": [10.12, 6.13, 8.56], "O4": [5.57, 4.63, 1.1], "O5": [1.54, 9.35, 1.35], "O6": [9.0, 8.12, 9.72], "O7": [5.75, 11.24, 7.45], "O8": [2.54, 5.81, 5.42], "O9": [9.94, 6.13, 0.72], "O10": [10.01, 3.56, 1.99], "O11": [0.52, 10.02, 9.43], "O12": [8.1, 4.27, 5.64], "O13": [11.04, 8.69, 3.85], "O14": [5.45, 4.95, 3.89], "O15": [10.36, 9.97, 7.36], "O16": [4.99, 7.62, 0.93], "O17": [-0.52, 7.84, 6.15], "O18": [5.62, 1.86, 1.36], "O19": [8.41, 4.07, 10.84], "O20": [6.07, 11.73, 3.92], "O21": [2.15, 5.17, 8.2], "O22": [10.06, 2.67, 4.63], "O23": [7.68, 6.67, 6.72], "O24": [0.89, 3.88, 10.21], "O25": [4.41, 1.62, 6.08], "O26": [2.54, 5.73, 0.32], "O27": [3.29, 10.88, 4.7], "O28": [9.12, -0.2, 4.6], "O29": [1.23, 0.35, 2.14], "O30": [2.76, -0.11, 10.47], "O31": [3.28, 3.02, 0.6], "O32": [5.83, 7.79, 3.59], "O33": [5.27, 1.02, 9.83], "O34": [-0.43, 5.56, 4.37], "O35": [0.93, 6.89, 2.11], "O36": [8.14, 5.87, 2.97], "O37": [4.39, 6.22, 8.71], "O38": [1.71, 8.08, 8.19], "O39": [9.53, 9.22, 1.45], "O40": [6.79, 6.54, 9.44], "O41": [3.18, 8.34, 5.77], "O42": [7.19, 1.91, 5.92], "O43": [7.02, 2.24, 8.62], "O44": [8.09, 4.61, 8.17], "O45": [1.83, 4.36, 2.76], "O46": [7.95, 9.43, 6.35], "O47": [5.34, 3.95, 9.29], "O48": [3.11, 2.7, 8.68], "O49": [8.62, 0.52, 7.54], "O50": [9.14, 12.41, 2.06], "O51": [3.34, 8.42, 10.37], "O52": [5.46, 3.86, 6.73], "O53": [7.6, 7.27, 0.99], "O54": [1.35, 13.51, 4.16], "O55": [4.26, 8.84, 8.1], "O56": [7.71, 1.47, 0.09], "O57": [8.6, 8.17, 4.15], "O58": [2.2, 3.26, 6.22], "O59": [4.01, -0.4, 2.04], "O60": [6.9, -1.09, 1.78], "O61": [2.76, 11.06, 7.49], "O62": [4.19, 2.66, 3.62], "O63": [8.66, 10.75, 9.94], "O64": [9.89, 2.33, 8.91], "O65": [3.8, 6.16, 2.57], "O66": [6.35, 9.64, 9.93], "O67": [5.17, 6.74, 6.21], "O68": [7.3, 2.79, 3.3], "O69": [0.91, -0.24, 4.74], "O70": [3.38, 8.62, 3.16], "O71": [10.54, 3.9, 6.92], "O72": [5.75, 9.67, 5.21], "Zr73": [6.19, 6.28, 2.16], "Zr74": [4.95, 2.17, 7.93], "Zr75": [7.76, 9.18, 0.33], "Zr76": [7.16, 0.15, 9.12], "Zr77": [3.02, 6.83, 7.28], "Zr78": [8.75, 6.02, 10.06], "Zr79": [9.77, 7.43, 2.54], "Zr80": [10.62, 0.96, 3.77], "Zr81": [2.57, 9.82, 9.11], "Zr82": [2.13, -1.22, 3.24], "Zr83": [5.73, 3.05, 4.8], "Zr84": [5.13, 9.99, 3.16], "Zr85": [10.4, 0.12, 8.64], "Zr86": [6.22, 5.5, 7.68], "Zr87": [3.86, 4.08, 2.33], "Zr88": [1.07, 3.33, 8.03], "Zr89": [9.64, 2.4, 0.26], "Zr90": [5.27, 7.92, 9.79], "Zr91": [7.38, -0.11, 5.74], "Zr92": [3.96, 6.89, 4.46], "Zr93": [7.01, 7.96, 5.35], "Zr94": [8.51, 2.8, 7.26], "Zr95": [2.76, 7.63, 1.37], "Zr96": [10.51, 8.19, 8.39], "Zr97": [3.4, 4.5, 9.7], "Zr98": [1.14, 4.1, 4.72], "Zr99": [0.68, 5.1, 1.08], "Zr100": [4.07, 1.07, 11.47], "Zr101": [4.12, 10.05, 6.43], "Zr102": [8.82, 4.11, 3.72], "Zr103": [6.63, 3.13, 10.69], "Zr104": [2.4, 1.22, 5.74], "Zr105": [7.3, 1.0, 2.21], "Zr106": [9.49, 5.68, 6.56], "Zr107": [9.9, 9.42, 5.4], "Gd108": [0.27, 10.77, 0.55]}}, "gap_in_hse06_ev": 5.28, "gap_in_r2scan_ev": 4.11, "levels": [{"charges": "0/−1", "above_valence_edge_in_hse06_ev": 1.26, "below_conduction_edge_in_hse06_ev": 4.02, "above_valence_edge_in_r2scan_ev": 0.55, "notes_on_hse06": ["Here the spin changes on the atoms beside the Gd, and hardly on the Gd itself."]}], "vertical_levels": [{"from_charge": "0", "to_charge": "−1", "above_valence_edge_in_hse06_ev": 2.64, "below_conduction_edge_in_hse06_ev": 2.64}, {"from_charge": "−1", "to_charge": "0", "above_valence_edge_in_hse06_ev": 0.07, "below_conduction_edge_in_hse06_ev": 5.21}], "states_in_hse06": [{"charge": "0", "unpaired_electrons": 8, "carriers": "on or beside the defect", "lowest_of_the_charges_tried_at_fermi_levels": "below 1.26 eV", "formation_energy_in_r2scan_ev": 2.36, "bonds_of_the_added_Gd": "O at 2.17, O at 2.21, O at 2.27, O at 2.31, O at 2.39, O at 2.46, O at 2.53, O at 2.96 Å", "atoms_with_most_spin": [{"atom": "Gd108", "spin": 6.97}, {"atom": "O5", "spin": 0.81, "from_the_added_atom_angstrom": 2.4, "bonds": "Zr at 2.17, Zr at 2.21, Gd at 2.39 Å"}, {"atom": "O13", "spin": 0.11, "from_the_added_atom_angstrom": 3.4, "bonds": "Zr at 2.09, Zr at 2.11, Zr at 2.25 Å"}], "other_minima": [{"uncorrected_energy_over_this_in_hse06_ev": 0.17, "unpaired_electrons": 8, "carriers": "some trapped elsewhere in the film"}, {"uncorrected_energy_over_this_in_hse06_ev": 0.92, "unpaired_electrons": 8}], "unpaired_electrons_tried_in_either_method": [8], "starts": {"HSE06": 3, "r²SCAN": 9}, "largest_force_ev_per_angstrom": 0.02, "relaxed_positions_of_atoms_that_moved_over_0.15_angstrom": {"O1": [11.09, 1.02, 10.36], "O13": [11.08, 8.79, 3.71], "O29": [1.37, 0.41, 2.24], "O39": [9.38, 9.03, 1.49], "O53": [7.48, 7.15, 0.85], "Gd108": [0.0, 10.93, 0.59]}}, {"charge": "−1", "unpaired_electrons": 7, "carriers": "on or beside the defect", "lowest_of_the_charges_tried_at_fermi_levels": "above 1.26 eV", "formation_energy_in_r2scan_ev": 2.91, "correction_included_in_hse06_ev": 0.01, "bonds_of_the_added_Gd": "O at 2.19, O at 2.20, O at 2.27, O at 2.28, O at 2.29, O at 2.50, O at 2.70, O at 3.05 Å", "atoms_with_most_spin": [{"atom": "Gd108", "spin": 6.97}], "unpaired_electrons_tried_in_either_method": [7], "starts": {"HSE06": 1, "r²SCAN": 10}, "largest_force_ev_per_angstrom": 0.03, "relaxed_positions_of_atoms_that_moved_over_0.15_angstrom": {"O1": [11.09, 0.97, 10.41], "O29": [1.35, 0.4, 2.25], "O39": [9.38, 9.02, 1.55], "O53": [7.45, 7.16, 0.83], "Gd108": [0.11, 10.82, 0.61]}}]}